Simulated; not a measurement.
{"formula": "InGa2As3", "space_group": "Cc", "property": "point defect", "of": {"defect": "interstitial H"}, "method": {"name": "r²SCAN+rVV10 supercell at one k-point, searched from several starting structures in PBEsol, corrected for its size, and set against HSE06's band edges", "program": "VASP 6.6.1, with our DFT code for the band edges and the permittivity, and pydefect 0.10.1 for the correction", "known_error": "Hydrogen's levels were 0.07 eV from measured ones on average in eight semiconductors; formation energies were 0.5 eV off for Schottky and Frenkel pairs, nearly all in halides, and a like calculation of neutral oxygen vacancies was 0.8 eV off."}, "notes": ["Charges from +1 to −1 were calculated, in a supercell of 48 atoms whose images lie 10.8 Å apart. There, at one mean-value k-point, away from Γ, VASP relaxed eleven defect structures with PBEsol, and then, with r²SCAN+rVV10, the best at each charge that the defect held. A relaxation stops, often at its first step in the second functional, once it is predicted to gain under 4 meV more in the first or 8 meV in the second, and that gain is counted. One that runs out of steps may have up to 50 meV left. The size correction (after Kumagai and Oba) uses a static permittivity of 14.3 to 14.4 by axis.", "H₂ is taken as no richer than at 1000 K and 1 bar, and all else is at 0 K.", "Only its likeliest places were calculated, so a lower one may have been missed. Only the nearest neighbours are listed, so longer bonds may be left out."], "caution": "The crystal's structure or ground state is in some doubt; see the notes after the results.", "values": {"host_band_gap_eV": 1.01, "stable_charges": [1, -1], "transition_levels": [{"charges": "+1/-1", "above_valence_band_eV": 0.79, "below_conduction_band_eV": 0.22}], "formation_energy_with_fermi_level_at_valence_band_top_eV": {"+1": 1.33, "-1": 2.91}, "formation_energy_with_fermi_level_in_mid_gap_eV": 1.84, "growth_for_these_energies": {"favours_the_defect": "most", "chemical_potentials_from_elements_at_0_K_eV": {"H": -0.71}, "in_equilibrium_with": ["H₂ gas at 1000 K and 1 bar"]}}, "structure": {"cell": {"a": 7.085, "b": 12.295, "c": 7.073, "beta": 109.27}, "sites": [["In", "4a", 0, 0.086, 0], ["Ga", "4a", 0.0003, 0.417, -0.0001], ["Ga", "4a", 0.4992, 0.246, -0.0006], ["As", "4a", 0.364, 0.4071, 0.1102], ["As", "4a", 0.3675, 0.2399, 0.6302], ["As", "4a", 0.3918, 0.0817, 0.1321]], "relaxed_in": "r²SCAN+rVV10", "starting_structure": "a calculated one from the Alexandria database"}, "ground_state": {"method": "r²SCAN+rVV10", "program": "our DFT code", "energy_above_hull_meV_per_atom": 11, "magnetic_order": "none"}, "notes_on_the_results": {"notes": ["Aligned by the mean electrostatic potential, HSE06's valence-band top lies 0.15 eV below r²SCAN+rVV10's, and its conduction-band bottom 0.23 eV above r²SCAN+rVV10's, whose gap is 0.63 eV with the supercell's settings. Unless it is said below, a deep level stays put while those edges move, so its depth changes by that edge's shift.", "The level (+1/−1) takes more than one electron at once (negative U), and there the charge 0 lies 0.22 eV higher by a hydrogen-like estimate.", "At a charge of +1, it has 1 As at 1.50 Å. At a charge of −1, it has 1 Ga at 1.63 Å.", "The remaining notes are on the crystal's structure and ground state.", "At its size, the gap in r²SCAN+rVV10 is typically 20 to 40% too narrow, by our tests, and can be under half the real one."]}, "run_times": {"this_property": ["Our DFT code, r²SCAN single point, 2 runs (12 atoms): 11 s (36 k-points) and 29 s (135 k-points) on 4 vCPUs (AMD EPYC).", "Our DFT code, r²SCAN single point with band energies (12 atoms, 100 k-points, bands at 150 k-points): 32 s on 16 vCPUs (AMD EPYC).", "Our DFT code, r²SCAN single point with band energies, 2 runs (12 atoms): 19 s (4×4×4 k-mesh, bands at 4 k-points) and 25 s (100 k-points, bands at 5 k-points) on 4 vCPUs (AMD EPYC).", "Our DFT code, HSE06 single point with band energies (12 atoms, 4×4×4 k-mesh, bands at 2 k-points): 3.1 min on 16 vCPUs (AMD EPYC).", "Our DFT code, r²SCAN DFPT Γ-point phonons, permittivity and Born charges with their ground state (12 atoms, 135 k-points, further k-points of its own for the field's response): 3.8 min on 16 vCPUs (AMD EPYC).", "pydefect, finite-size charge corrections, 15 runs: 2 to 4 s each on 4 vCPUs, summing to 36 s.", "Its runs, timed or not, include those on the perfect crystal, and any on an element, but not those behind its hull of competing phases."]}}